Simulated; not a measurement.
{"formula": "Zr2Ni7", "space_group": "C2/m", "property": "Bader charges", "method": {"name": "r²SCAN, with Bader's analysis of the density", "program": "our DFT code", "known_error": "In our tests on over 100 crystals, our DFT code's and VASP's mean charges of an element differed by 0.01 e in the median, and by about 0.3 e at most, in perchlorates, where our DFT code's match a calculation with all the electrons."}, "notes": ["Sites are numbered by element in the order of the structure's list, and are given only where an element's atoms differ by 0.05 e or more.", "A Bader charge is not an oxidation state: in a salt it's usually smaller, and in an alloy it also counts how the atoms share the space.", "Our own script averages the atoms' charges, and gives any maximum of the density on a bond between two like atoms of a non-metal or metalloid to those atoms.", "Electrons between the atoms, as in an electride, count as an atom's unless the density has a maximum there."], "values": {"mean_charges_e": {"Zr": 1.63, "Ni": -0.47}, "charges_of_unlike_sites_e": {"Ni1": -0.44, "Ni2": -0.42, "Ni3": -0.49}, "mean_basin_volumes_Å3": {"Zr": 12.9, "Ni": 12.6}}, "structure": {"cell": {"a": 4.648, "b": 8.157, "c": 6.24, "beta": 106.02}, "sites": [["Zr", "4i", 0.1083, 0, 0.2723], ["Ni", "2b", 0, 0.5, 0], ["Ni", "4e", 0.25, 0.25, 0], ["Ni", "8j", 0.1268, 0.3337, 0.3434]], "relaxed_in": "r²SCAN", "starting_structure": "a calculated one from the Materials Project"}, "ground_state": {"method": "r²SCAN", "program": "our DFT code", "energy_above_hull_meV_per_atom": 0, "magnetic_order": "none"}, "notes_on_the_results": {"notes": ["The remaining notes are on the crystal's structure and ground state.", "The crystal's relaxation began in space group C2/m with 18 atoms in the primitive cell, and ended within 0.03 Å of a smaller cell in that group."]}, "run_times": {"this_property": ["Our DFT code, r²SCAN single point with Bader charges (9 atoms, 756 k-points): 20 s on 16 vCPUs (AMD EPYC)."]}}